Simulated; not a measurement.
{"formula": "K2RaSnPo4", "space_group": "I-42m", "property": "orbital make-up of the electronic states", "method": {"name": "r²SCAN+rVV10, with Löwdin's projections of the states", "program": "our DFT code", "known_error": "In our tests on 61 crystals, our DFT code and VASP agreed within 0.05 eV on a centre and 1 point on a share nine times in ten, but another choice of orbitals often changes a share by 10 to 60% of itself, and typically moves a centre by 0.1 eV, or by 0.3 for an early metal's d and 0.7 for a metal's p."}, "notes": ["Our DFT code projects the states on free atoms' orbitals, made orthogonal by Löwdin's method, and our own script averages over energy, so counts and shares are approximate.", "A shell's centre is the mean energy of the middle 80% of its filled states, over all its element's atoms, and its marks are the means around their 10% and 90% points. Its count includes its share of the bonds, so a formally empty shell has one too.", "Energies are from the valence-band top, and states are counted down to −17 eV. A shell may have gaps between its marks, so its centre is a mean and needn't be a level. Weight in a distant band can pull a mark far out, and the centre too.", "The shares of the highest filled and the lowest empty state are means over any states that are degenerate with them. Those within 0.3 eV can differ, since a flatter band nearby can outweigh that state.", "The rest of the states lies in shells that aren't named, such as most elements' outer s, or in no orbital, as between the atoms. Most metals' empty p shells aren't projected on, so their neighbours' counts and shares take in part of that weight.", "The empty d shell of Ra is projected on for the shares, and not for the counts.", "The d shell of Ra is wide enough to take in part of the neighbours' states, so its weight in the filled states can be too high.", "These states are calculated without spin–orbit coupling, which would split Po 6p and Sn 5p, and could mix or swap the make-up of the band edges.", "The remaining notes are on the crystal's structure and ground state.", "Nearly all the compounds of Po and Ra from which the hull is built are copies of like elements' compounds, so a missing competing phase is likelier than usual.", "The ground state's two gaps alone don't show whether spin–orbit coupling has inverted the bands.", "Without spin–orbit coupling, the gap in r²SCAN+rVV10 of a compound of Pb, Bi or Po can be far wider than the real one, as it is in PbTe and Bi₂Te₃.", "With spin–orbit coupling a gap in r²SCAN+rVV10 is usually too narrow, unless the bands are inverted, so it needn't be nearer the real one than the gap without."], "structure": {"cell": {"a": 8.601, "c": 8.662}, "sites": [["K", "4c", 0, 0.5, 0], ["Ra", "2a", 0, 0, 0], ["Sn", "2b", 0, 0, 0.5], ["Po", "8i", 0.1962, 0.1962, 0.3102]], "relaxed_in": "r²SCAN+rVV10", "starting_structure": "a guess, made by putting other elements into another crystal's structure, with its cell estimated from like compounds, by learned potentials and a fit to DFT's volumes"}, "values": {"filled_shells": {"K 3p": {"electrons_per_atom": 6.0, "centre_eV": -14.05, "lower_mark_eV": -14.1, "upper_mark_eV": -14.0}, "Sn 5s": {"electrons_per_atom": 1.4, "centre_eV": -7.1, "lower_mark_eV": -11.1, "upper_mark_eV": -6.5}, "Sn 5p": {"electrons_per_atom": 2.3, "centre_eV": -3.33, "lower_mark_eV": -11.0, "upper_mark_eV": -1.6}, "Po 6p": {"electrons_per_atom": 4.8, "centre_eV": -1.46, "lower_mark_eV": -3.3, "upper_mark_eV": -0.4}}, "shares_within_0.3_eV_of_the_valence_band_top_percent": {"Po 6p": 95, "Ra 6d": 1, "Sn 5p": 1, "the rest": 3}, "shares_within_0.3_eV_of_the_conduction_band_bottom_percent": {"Po 6p": 55, "Sn 5s": 33, "Ra 6d": 6, "Sn 5p": 1, "the rest": 6}, "shares_of_the_highest_filled_state_percent": {"Po 6p": 98, "the rest": 2}, "shares_of_the_lowest_empty_state_percent": {"Po 6p": 50, "Sn 5s": 36, "Ra 6d": 8, "the rest": 6}}, "ground_state": {"method": "r²SCAN+rVV10", "program": "our DFT code", "energy_above_hull_meV_per_atom": 0, "magnetic_order": "none"}, "notes_on_the_results": {"notes": ["The highest energy at which K 3p holds most of the states is −13.95 eV, and the next band begins 1.10 eV above that."]}, "run_times": {"this_property": ["Our DFT code, r²SCAN+rVV10 single point with density of states, 2 runs (8 atoms, 5×5×5 k-mesh, 9×9×9 k-mesh for the density of states): 23 to 61 s each on 16 vCPUs.", "Of these, the runs added for the analysis of the shells (methods run: r²SCAN+rVV10) used 6.1 vCPU-minutes.", "Of these, the runs added for the analysis of the band edges (methods run: r²SCAN+rVV10) used 16 vCPU-minutes.", "A calculation may also rest on runs that weren't added for it."]}}